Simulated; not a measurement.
{"formula": "Tl2CdBr8", "space_group": "C2/m", "property": "spin–orbit splittings at the band edges", "method": {"name": "r²SCAN with spin–orbit coupling", "program": "dft", "known_error": "In our tests on 11 semiconductors with no atom heavier than tellurium, r²SCAN's split-off energies were typically 5% under the measured ones (in Carrier and Wei, arXiv:cond-mat/0403409), while its gaps are usually too narrow, and its spin splittings have had only one test against measurement (Sakano et al., arXiv:1205.3005)."}, "notes": ["The bands, and so the gap, were made self-consistent with spin–orbit coupling, with no atom moved.", "The crystal has an inversion, which with time reversal keeps every level twofold, so no band's spins are split.", "The remaining notes are on the crystal's structure and ground state.", "The gap of a halide in r²SCAN+rVV10 is typically 25 to 35% too narrow, by our tests."], "caution": "The crystal's structure or ground state is in some doubt; see the notes after the results.", "structure": {"cell": {"a": 14.111, "b": 7.842, "c": 6.628, "beta": 86.38}, "sites": [["Tl", "4i", 0.1792, 0, 0.3896], ["Cd", "2a", 0, 0, 0], ["Br", "4i", 0.1792, 0, 0.784], ["Br", "4i", 0.3528, 0, 0.2667], ["Br", "8j", 0.0751, 0.2454, 0.2449]], "relaxed_in": "r²SCAN+rVV10", "starting_structure": "a calculated one from the Alexandria database"}, "values": {"r²SCAN_gap_without_the_coupling_eV": 1.57, "r²SCAN_gap_with_the_coupling_eV": 1.49, "valence_top_at": "Γ", "conduction_bottom_at": "Γ", "valence_spin_splitting_meV": 0, "valence_spin_splitting_coefficient_α_eV_Å": 0, "conduction_spin_splitting_meV": 0, "conduction_spin_splitting_coefficient_α_eV_Å": 0}, "ground_state": {"method": "r²SCAN+rVV10", "program": "dft", "energy_above_hull_meV_per_atom": 49, "magnetic_order": "none"}, "notes_on_the_results": {"notes": ["Without the coupling, neither edge is a threefold level that lies clear of the other bands, so no split-off energy is given.", "The remaining notes are on the crystal's structure and ground state.", "The crystal's relaxation moved far from the starting structure."]}, "run_times": {"this_property": ["r²SCAN single point, 2 runs (11 atoms): 6 s (30 k-points) and 19 s (120 k-points) on 4 vCPUs (Intel Xeon).", "r²SCAN single point with band energies (11 atoms, 30 k-points, bands at 67 k-points): 5 s on 16 vCPUs (AMD EPYC).", "r²SCAN single point with band energies, 2 runs (11 atoms, 30 k-points): 11 s (bands at 10 k-points) and 14 s (bands at 15 k-points) on 4 vCPUs (Intel Xeon).", "r²SCAN+SOC single point with band energies (11 atoms, 30 k-points, with a search for the band edges over many further k-points): 35 s on 16 vCPUs (Intel Xeon).", "Together these used 14 vCPU-minutes."]}}